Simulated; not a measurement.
{"formula": "LiCoS2", "space_group": "P-3m1", "property": "band gap", "method": {"name": "HSE06, without phonons or spin–orbit coupling, but for the values that name the coupling", "program": "dft", "known_error": "In our tests on eight compounds of Cr, Fe, Co or Ni without moments, HSE06's gap was always wider than the measured one, by 0.5 to 2.3 eV, about as much as it lay above plain r²SCAN's."}, "notes": ["If this gap lies between the filled and the empty d levels of Co, HSE06 may overstate it, since in pyrite it sets such levels over 1 eV farther apart than GW does (Zhang and Jiang, 2021, Front. Chem. 9, 747972).", "HSE06's band edges were sought on its k-mesh, at points where the ground state's bands lie at or near their edges, and where its own levels pointed to a narrower gap. So a place that symmetry doesn't fix is usually taken from those bands, and is only rough.", "Coordinates of k are in the reciprocal axes of the conventional cell."], "caution": "The crystal's structure or ground state is in some doubt; see the notes after the results.", "values": {"band_gap_eV": 1.79, "gap_type": "indirect", "valence_top_at": "near k = (0.08, 0.08, 0)", "conduction_bottom_at": "near k = (0.27, 0.27, 0)", "least_direct_gap_eV": 2.52, "least_direct_gap_at": "near k = (0.24, 0, 0.27)", "band_gap_with_spin_orbit_eV": 1.79}, "structure": {"cell": {"a": 3.383, "c": 5.724}, "sites": [["Li", "1a", 0, 0, 0], ["Co", "1b", 0, 0, 0.5], ["S", "2d", "1/3", "2/3", 0.2948]], "relaxed_in": "r²SCAN", "starting_structure": "a calculated one from the Materials Project"}, "ground_state": {"method": "r²SCAN", "program": "dft", "energy_above_hull_meV_per_atom": 0, "band_gap_eV": 0.99, "magnetic_order": "none"}, "notes_on_the_results": {"notes": ["Spin–orbit coupling doesn't change the gap in r²SCAN on this structure, and so is taken not to change HSE06's.", "The remaining notes are on the crystal's structure and ground state.", "Learned potentials relaxed some other structures of this formula and put them higher, and DFT didn't calculate them, so one may still be lower."]}, "run_times": {"this_property": ["HSE06 single point with band energies (4 atoms, 288 k-points, bands at 6 k-points): 12 s on 16 vCPUs (AMD EPYC).", "r²SCAN+SOC single point with band energies (4 atoms, 196 k-points, with a search for the band edges over many further k-points): 7 s on 4 vCPUs (Intel Xeon).", "Together these used 3.7 vCPU-minutes.", "Of these, the runs added for a study of the band edges with spin–orbit coupling (methods run: r²SCAN+SOC) used 28 vCPU-seconds.", "A calculation may also rest on runs that weren't added for it."]}}